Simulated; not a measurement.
{"formula": "BaBiBS4", "space_group": "P2_1/m", "property": "Bader charges", "method": {"name": "r²SCAN, with Bader's analysis of the density", "program": "our DFT code", "known_error": "In our tests on over 100 crystals, our DFT code's and VASP's mean charges of an element differed by 0.01 e in the median, and by about 0.3 e at most, in perchlorates, where our DFT code's match a calculation with all the electrons."}, "notes": ["Sites are numbered by element in the order of the structure's list, and are given only where an element's atoms differ by 0.05 e or more.", "A Bader charge is not an oxidation state: in a salt it's usually smaller, and in an alloy it also counts how the atoms share the space.", "Our own script averages the atoms' charges, and gives any maximum of the density on a bond between two like atoms of a non-metal or metalloid to those atoms.", "The values leave out spin–orbit coupling.", "The remaining notes are on the crystal's structure and ground state.", "Without spin–orbit coupling, the gap in r²SCAN of a compound of Pb, Bi or Po can be far wider than the real one, as it is in PbTe and Bi₂Te₃.", "With spin–orbit coupling a gap in r²SCAN is usually too narrow, so it needn't be nearer the real one than the gap without."], "caution": "The crystal's structure or ground state is in some doubt; see the notes after the results.", "structure": {"cell": {"a": 6.361, "b": 6.455, "c": 8.37, "beta": 108.53}, "sites": [["Ba", "2e", 0.2106, 0.25, 0.4291], ["Bi", "2e", 0.2635, 0.25, 0.9631], ["B", "2e", 0.7123, 0.25, 0.8102], ["S", "2e", 0.8904, 0.25, 0.0485], ["S", "2e", 0.8993, 0.25, 0.6635], ["S", "4f", 0.4798, 0.5119, 0.2347]], "relaxed_in": "r²SCAN", "starting_structure": "a calculated one from the Alexandria database"}, "values": {"mean_charges_e": {"Ba": 1.52, "Bi": 1.42, "B": 1.62, "S": -1.14}, "charges_of_unlike_sites_e": {"S1": -1.07, "S2": -1.22, "S3": -1.13}, "mean_basin_volumes_Å3": {"Ba": 26.9, "Bi": 21.4, "B": 3.7, "S": 27.7}}, "ground_state": {"method": "r²SCAN", "program": "our DFT code", "energy_above_hull_meV_per_atom": 45, "magnetic_order": "none"}, "notes_on_the_results": {"notes": ["The remaining notes are on the crystal's structure and ground state.", "The crystal lies 45 meV per atom above another structure of this formula, a measured one (COD 4316058) in space group C2/m."]}, "run_times": {"this_property": ["Our DFT code, r²SCAN single point with Bader charges (14 atoms, 120 k-points): 33 s on 4 vCPUs (AMD EPYC)."]}}